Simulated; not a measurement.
{"property": "formation energy and charge levels of a defect in a 2D semiconductor or insulator", "host": "monolayer antimonene (buckled honeycomb)", "formula": "Sb", "defect": "an adatom of C", "symbol": "C_ad", "series": ["Adatoms on monolayer antimonene, with what is put in changing", "Monolayers with C as an adatom, with the host changing"], "method": "Plane-wave PAW DFT in our DFT code, on a free-standing monolayer that repeats only in its plane, with no symmetry and no vibrations. r²SCAN+rVV10 made 137 rough relaxations in a cell of 24 sites at one k-point, from different sites, remade bonds, random moves and net spins, and from the lowest neutral shapes among 120 relaxations in a learned potential. The search had no starts from the learned potential PET-MAD. In 3,051 other cases its starts gave a neutral form over 0.1 eV (4% of a typical gap) below the other first starts' in 1.0%, and such a form of another defect in 2.4%. That test covered only neutral states. r²SCAN+rVV10 relaxed the lowest few at each charge in the main cell of 72 sites at Γ, and HSE06, which has no dispersion here, relaxed the lowest few of those, and each charge's shape at the next. r²SCAN+rVV10 also tried HSE06's lowest. rev-vdW-DF2 relaxed only r²SCAN+rVV10's lowest, or failing that HSE06's. Each of these three functionals has its own lattice, which is held. Forces were brought under 0.025 eV/Å. The charges from −2 to +2 were tried. The screened hybrid is a single point on HSE06's structure. It is r²SCAN with a share of exact exchange that follows the sheet's calculated screening, from 7% at short range to 100% at long range. Spin–orbit coupling is only in the values that name it, which are single points with any moment along the normal. Each listed charge's lowest state in the main cell was tested by our DFT code's search for lower electronic states. A charged cell is corrected to a lone defect by our own form of the dielectric-slab correction (after Komsa and others, Phys. Rev. X 4, 031044), with r²SCAN+rVV10's static polarisabilities and the far atoms' potentials.", "lab_check_and_known_error": "This kind missed its lab check for levels, sites and ionisation energies, and passed it for the type of doping. The levels were measured by tunnelling in Mo and W dichalcogenides on substrates, while these sheets are free, and are themselves uncertain by 0.1 to 0.35 eV. With spin–orbit shifts added, HSE06's one-electron levels missed 21 measured depths by 0.30 eV on average (14% of the gap, against a mark of 10%), mostly by being shallower, and ordered 87% of clearly different pairs rightly. Its charge transition levels missed 12 by 0.29 eV (15%), the screened hybrid's by 0.27 (14%), and both ordered only 55% rightly. HSE06 had the measured type of doping in 24 of 26 cases, and the site, shape or spin in 10 of 14, some of them measured on thicker crystals, and two hosts' ionisation energies missed by 3% on average. Before doubtful measurements were set aside those were 25 of 29, 10 of 15 and, for three hosts, 6%. No formation energy was checked against a measurement. In r²SCAN+rVV10, and mostly in Mo and W dichalcogenides, a cell about twice as large moved formation energies and levels by 0.02 eV on average (under 1% of the mean energy or gap), though a shallow carrier's can move by 0.2. In that functional VASP repeated 49 formation energies to 0.02 eV on average (0.7% of their mean size), and 99 levels to under 0.01 eV (0.3% of the gap). In 59 cases from across this kind, a search with three times the starts found an HSE06 state that was over 0.1 eV lower (4% of a typical gap) at 10 of 195 charges, by up to 0.85 eV, though at none in a Mo or W dichalcogenide.", "definitions": "A defect counts as named while its guests stay near their sites and no other atom leaves its own by most of a bond. Other defects of the same atoms, such as swaps, weren't searched in full. Charge transition levels are thermodynamic, between the lowest shapes and spins found at each charge, and include the weakly screened energy of charging a sheet in vacuum. Of the band gaps, only the screened hybrid's and G₀W₀'s have that energy too, so a level just beyond another method's edge (a negative depth) can be inside a free sheet's gap. The screened hybrid's depths can be a few tenths of an eV too large, as its gap is mostly wider than G₀W₀'s and lacks spin–orbit coupling. A substrate or a dielectric would narrow the gap, and make donors and acceptors shallower. A carrier spreads over the cell if its mean weight on the outer half of the atoms is over 60% of that on all. A charge that is only such a carrier isn't counted, and a method that doesn't hold a charge has no value for its levels. A defect that is positive at mid-gap acts as a donor, and one that is negative as an acceptor, while a neutral one may still be a deep trap. There two charges are given where a level lies within 0.1 eV, and a neutral defect's spread carrier counts as given up. The screening length is 2π times the in-plane polarisability. One-electron levels are Kohn–Sham eigenvalues above that method's valence band, aligned by the far atoms with no charge correction. They're among the ten bands on either side of the last filled one, less those that spread over the cell. Without spin or spin–orbit coupling each holds two electrons. HSE06's solid reservoirs have r²SCAN+rVV10's cells, which are scaled to its own minimum unless they hold layers, chains or molecules. In a limit that is rich in one of the host's elements, the monolayer sets the other's, and no further compound is considered. A method in which the monolayer is unstable against its elements has no such limits. Heights count from the bent sheet, and nearest atoms are in Å from the defect's middle, with z along the normal. Moments are Hirshfeld's. A small v is a vacancy.", "notes": ["In HSE06 and r²SCAN+rVV10 neutral C_ad is metastable, since the same atoms are lower as another defect, which is described at the end. No barrier between them was calculated, and no other neutral value is of that form.", "C_ad(+1) bends or strains the whole cell, so its energy depends on the cell's size.", "C_ad(0) has another spin within 0.05 eV in HSE06, so its spin is undecided.", "C_ad(0) has opposed moments in HSE06, which favours them, so it may be a broken-symmetry stand-in for the true spin state. Its largest moment is 0.6 μB there, and 0.6 in r²SCAN+rVV10.", "C_ad(-1) bends or strains the whole cell, so its energy depends on the cell's size.", "In HSE06 the level to the charge +2 lies well inside the valence band, and isn't listed.", "In HSE06 the level to the charge -2 lies well inside the conduction band, and isn't listed.", "In HSE06 the charge +1 is stable over less than 0.15 eV, which is within the method's error."], "host_values": {"lattice_constants_Å": {"HSE06": [4.08], "r²SCAN+rVV10": [4.071], "rev-vdW-DF2": [4.098]}, "bonds_in_HSE06_Å": {"Sb–Sb": [2.85]}, "band_gap_eV": {"HSE06": 1.8, "screened hybrid": 2.53, "r²SCAN+rVV10": 1.5, "rev-vdW-DF2": 1.22, "r²SCAN+rVV10 with spin–orbit coupling": 1.23, "G₀W₀ from r²SCAN, on HSE06's structure": 2.48}, "valence_band_from_the_vacuum_eV": {"HSE06": -5.24, "screened hybrid": -5.63, "r²SCAN+rVV10": -5.07, "rev-vdW-DF2": -4.96, "r²SCAN+rVV10 with spin–orbit coupling": -4.8}, "static_screening_length_in_r²SCAN+rVV10_Å": 31.1}, "states": [{"charge": 1, "method": "HSE06", "net_spin_μB": 1, "structure": "One Sb lies 1.16 Å outwards and 1.10 Å sideways from a site of Sb, with 1 C at 2.14 Å and 1 Sb at 2.97 Å. From it, that site's other neighbours are 3 Sb at 3.44, 3.70 and 3.91 Å. One C lies 0.80 Å inwards and 0.17 Å sideways from a site of Sb, with 4 Sb at 2.14 and 2.25 (×3) Å. Around a taken site of Sb, Sb–Sb has closed from 4.08 to 3.49 Å, Sb–Sb has closed from 4.08 to 3.57 Å and Sb–Sb has closed from 4.08 to 3.58 Å. The sheet bends by 0.6 Å across the cell.", "largest_moments_μB": ["Sb 0.67", "Sb 0.06", "Sb 0.05"], "Bader_charges_e": ["Sb +0.61", "C -1.41"], "charge_correction_eV": 0.62, "nearest_atoms": ["Sb 0.22 -0.41 -1.61", "C -0.22 0.41 0.32", "Sb -0.44 -1.42 1.61", "Sb -2.06 1.58 0.87", "Sb 1.48 1.58 1.24", "Sb 1.57 -2.57 -0.09", "Sb -2.23 -2.82 -0.21", "Sb 3.66 0.61 -0.41", "Sb -2.15 3.93 -0.84", "Sb 1.69 3.91 -0.49", "Sb -4.21 0.43 -0.70"], "next_states_found": [{"higher_by_eV": {"HSE06": 0.01}, "net_spin_μB": 1, "structure": "One Sb lies 1.09 Å outwards and 0.82 Å sideways from a site of Sb, with 1 C at 2.09 Å and 1 Sb at 2.94 Å. From it, that site's other neighbours are 2 Sb at 3.79 and 3.82 Å. One C lies 0.79 Å inwards and 0.07 Å sideways from a site of Sb, with 4 Sb at 2.09, 2.24 (×2) and 2.31 Å. The sheet bends by 0.2 Å across the cell."}, {"higher_by_eV": {"HSE06": 0.03}, "net_spin_μB": 1, "structure": "One C lies 0.37 Å from the sheet's middle plane, in a hollow, with 3 Sb at 2.11 and 2.14 (×2) Å. Of the host's atoms, these have drawn together: Sb–Sb from 4.08 to 3.03 Å. Of the host's atoms, these have drawn apart: Sb–Sb from 2.85 to 3.57 Å and Sb–Sb from 2.85 to 3.78 Å. The sheet bends by 0.6 Å across the cell."}]}, {"charge": 0, "method": "HSE06", "net_spin_μB": 0, "structure": "One C lies 0.14 Å from the sheet's middle plane, in a hollow, with 3 Sb at 2.10 and 2.14 (×2) Å. Of the host's atoms, these have drawn apart: Sb–Sb from 2.85 to 3.66 Å and Sb–Sb from 2.85 to 3.68 Å. The sheet bends by 0.4 Å across the cell.", "largest_moments_μB": ["Sb -0.60", "C 0.52", "Sb 0.08", "Sb 0.08", "Sb 0.08", "Sb -0.06", "Sb -0.05"], "Bader_charges_e": ["C -1.26"], "nearest_atoms": ["C 0.00 0.00 0.08", "Sb 0.02 -1.20 -1.64", "Sb -1.85 0.47 1.04", "Sb 1.84 0.47 1.06", "Sb -0.01 -3.34 0.20", "Sb -2.00 2.85 -0.53", "Sb 2.01 2.86 -0.50", "Sb 3.74 -0.73 -0.77", "Sb -3.75 -0.74 -0.80", "Sb -0.01 4.05 1.11"], "next_states_found": [{"higher_by_eV": {"HSE06": 0.0}, "net_spin_μB": 2, "structure": "One C lies 0.13 Å from the sheet's middle plane, in a hollow, with 3 Sb at 2.10 and 2.14 (×2) Å. Of the host's atoms, these have drawn apart: Sb–Sb from 2.85 to 3.67 Å (×2). The sheet bends by 0.5 Å across the cell."}, {"higher_by_eV": {"HSE06": 0.13}, "net_spin_μB": 0, "structure": "One C lies 0.05 Å from the sheet's middle plane, in a hollow, with 3 Sb at 2.03, 2.12 and 2.15 Å. Of the host's atoms, these have drawn apart: Sb–Sb from 2.85 to 3.40 Å and Sb–Sb from 2.85 to 3.77 Å. The sheet bends by 0.7 Å across the cell."}]}, {"charge": -1, "method": "HSE06", "net_spin_μB": 1, "structure": "One C lies 0.17 Å from the sheet's middle plane, in a hollow, with 3 Sb at 2.12 (×2) and 2.14 Å. Of the host's atoms, these have drawn apart: Sb–Sb from 2.85 to 3.58 Å and Sb–Sb from 2.85 to 3.80 Å. The sheet bends by 0.6 Å across the cell.", "largest_moments_μB": ["C 0.52", "Sb 0.08", "Sb 0.08", "Sb 0.07", "Sb 0.06"], "Bader_charges_e": ["C -1.25"], "charge_correction_eV": 0.61, "nearest_atoms": ["C 0.00 0.00 0.13", "Sb 0.31 -1.13 -1.64", "Sb -1.87 0.41 1.06", "Sb 1.80 0.51 1.17", "Sb -0.10 -3.32 0.06", "Sb 1.96 2.91 -0.34", "Sb -2.03 2.86 -0.40", "Sb 3.45 -0.69 -0.84", "Sb -3.78 -0.69 -0.83", "Sb -0.07 4.08 1.26"]}], "lowest_neutral_shapes_of_the_search": [{"method": "r²SCAN+rVV10, roughly, in the small cell", "above_the_lowest_eV": 0.0, "net_spin_μB": 2, "structure": "One C lies 0.14 Å from the sheet's middle plane, in a hollow, with 3 Sb at 2.10 and 2.15 (×2) Å. Of the host's atoms, these have drawn apart: Sb–Sb from 2.86 to 3.65 Å and Sb–Sb from 2.86 to 3.69 Å. The sheet bends by 0.2 Å across the cell."}, {"method": "r²SCAN+rVV10, roughly, in the small cell", "above_the_lowest_eV": 0.13, "net_spin_μB": 0, "structure": "One C lies in the sheet's middle plane, in a hollow, with 3 Sb at 2.05 and 2.15 (×2) Å. Of the host's atoms, these have drawn apart: Sb–Sb from 2.86 to 3.48 Å and Sb–Sb from 2.86 to 3.76 Å. The sheet bends by 0.3 Å across the cell."}, {"method": "r²SCAN+rVV10, roughly, in the small cell", "above_the_lowest_eV": 0.16, "net_spin_μB": 0, "structure": "One C lies in the sheet's middle plane, in a hollow, with 4 Sb at 2.15, 2.17 and 2.27 (×2) Å. Of the host's atoms, these have drawn apart: Sb–Sb from 2.86 to 3.83 Å. The sheet bends by 0.2 Å across the cell."}, {"method": "r²SCAN+rVV10, roughly, in the small cell", "above_the_lowest_eV": 0.17, "net_spin_μB": 0, "structure": "One Sb lies 1.11 Å outwards and 0.88 Å sideways from a site of Sb, with 1 C at 2.14 Å and 2 Sb at 2.99 and 3.11 Å. From it, that site's other neighbours are 2 Sb at 3.75 and 3.95 Å. One C lies 0.81 Å inwards and 0.14 Å sideways from a site of Sb, with 4 Sb at 2.14, 2.23, 2.26 and 2.31 Å. The sheet bends by 0.1 Å across the cell."}], "the_same_neutral_atoms_as_another_defect": {"lower_by_eV": {"HSE06": 0.09, "r²SCAN+rVV10": 0.09}, "method": "HSE06", "net_spin_μB": 2, "structure": "One Sb lies 1.39 Å outwards from a site of Sb, with 1 C at 2.14 Å. From it, that site's other neighbours are 3 Sb at 3.67 Å. One C lies 0.75 Å inwards from a site of Sb, with 4 Sb at 2.14 and 2.24 (×3) Å. Around a taken site of Sb, Sb–Sb has closed from 4.08 to 3.55 Å (×3)."}, "run_times": ["r²SCAN+rVV10 single point in our DFT code (24 atoms): 11 s on 4 vCPUs (AMD EPYC).", "r²SCAN+rVV10 rough relaxations of the search, up to eight in turn, in our DFT code, 25 runs (25 atoms): 32 to 1,028 s each on 4 vCPUs (AMD EPYC 9755).", "relaxations with a learned potential, and not DFT (25 atoms): 17 s on one shared H100.", "r²SCAN+rVV10 single point in our DFT code, 7 runs (72 to 73 atoms): 31 to 184 s each on 16 vCPUs (AMD EPYC, AMD EPYC 9755).", "r²SCAN+rVV10 relaxation in our DFT code, 17 runs (73 atoms): 191 to 1,206 s each on 16 vCPUs (AMD EPYC 9755, Intel Xeon 6975P-C).", "HSE06 single point in our DFT code (72 atoms): 15 s on one H200.", "HSE06 relaxation in our DFT code, 18 runs (73 atoms): 17 to 56 s each on one H100.", "r²SCAN+rVV10 search for a lower electronic state in our DFT code, 9 runs (73 atoms): 311 to 1,646 s each on 16 vCPUs (AMD EPYC 9755).", "HSE06 search for a lower electronic state in our DFT code, 8 runs (73 atoms): 26 to 87 s each on one H100.", "screened hybrid single point in our DFT code (72 atoms): 30 s on one H200.", "screened hybrid single point with a search for a lower electronic state in our DFT code, 5 runs (73 atoms): 50 to 113 s each on one H100.", "rev-vdW-DF2 single point in our DFT code (72 atoms): 29 s on 16 vCPUs (AMD EPYC).", "rev-vdW-DF2 relaxation with a search for a lower electronic state in our DFT code, 5 runs (73 atoms): 174 to 421 s each on 16 vCPUs (AMD EPYC 9755).", "r²SCAN+rVV10 spin–orbit single point in our DFT code (72 atoms): 15 s on one H200.", "r²SCAN+rVV10 spin–orbit single point with a search for a lower electronic state in our DFT code, 5 runs (73 atoms): 12 to 41 s each on one H100."]}